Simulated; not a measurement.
{"formula": "Cu2ZnSnS4", "space_group": "I-42m", "property": "band gap", "method": {"name": "HSE06, without phonons or spin–orbit coupling, but for the values that name the coupling", "program": "dft", "known_error": "In our tests on 80 compounds of Cu or Ag, HSE06 missed the measured gap by 0.35 eV on average, and was usually too narrow."}, "notes": ["The change that spin–orbit coupling makes to the gap is from HSE06 made self-consistent with it.", "The remaining notes are on the crystal's structure and ground state.", "The ground state's two gaps alone don't show whether spin–orbit coupling has inverted the bands."], "structure": {"cell": {"a": 5.404, "c": 10.857}, "sites": [["Cu", "4d", 0, 0.5, 0.25], ["Zn", "2a", 0, 0, 0], ["Sn", "2b", 0, 0, 0.5], ["S", "8i", 0.2425, 0.2425, 0.1328]], "relaxed_in": "r²SCAN", "starting_structure": "a calculated one from the Materials Project"}, "values": {"band_gap_eV": 1.16, "gap_type": "direct", "valence_top_at": "Γ", "conduction_bottom_at": "Γ", "least_direct_gap_eV": 1.16, "band_gap_with_spin_orbit_eV": 1.15, "least_direct_gap_with_spin_orbit_eV": 1.15}, "ground_state": {"method": "r²SCAN", "program": "dft", "energy_above_hull_meV_per_atom": 5, "band_gap_eV": 0.34, "band_gap_with_spin_orbit_eV": 0.32, "magnetic_order": "none"}, "run_times": {"this_property": ["HSE06 single point with band energies (8 atoms, 5×5×5 k-mesh, bands at 1 k-point): 35 s on 16 vCPUs (AMD EPYC).", "HSE06+SOC single point (8 atoms, 5×5×5 k-mesh): 2.5 min on 16 vCPUs (AMD EPYC).", "Together these used 50 vCPU-minutes."]}}